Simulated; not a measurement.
{"formula": "La2CoPt3As4", "space_group": "P-4m2", "property": "Bader charges", "method": {"name": "r²SCAN, with Bader's analysis of the density", "program": "our DFT code", "known_error": "In our tests on over 100 crystals, our DFT code's and VASP's mean charges of an element differed by 0.01 e in the median, and by about 0.3 e at most, in perchlorates, where our DFT code's match a calculation with all the electrons."}, "notes": ["Sites are numbered by element in the order of the structure's list, and are given only where an element's atoms differ by 0.05 e or more.", "A Bader charge is not an oxidation state: in a salt it's usually smaller, and in an alloy it also counts how the atoms share the space.", "Our own script averages the atoms' charges, and gives any maximum of the density on a bond between two like atoms of a non-metal or metalloid to those atoms.", "Electrons between the atoms, as in an electride, count as an atom's unless the density has a maximum there.", "The values leave out spin–orbit coupling.", "The remaining notes are on the crystal's structure and ground state.", "r²SCAN puts the magnetic metals Cr, Fe and Co too low in energy beside many of their compounds, so one that has been made can seem unstable, most of all where that element is among its competing phases.", "r²SCAN can give a metal moments that are too large, or that the real one lacks, and can choose the wrong order."], "caution": "The crystal's structure or ground state is in some doubt; see the notes after the results.", "structure": {"cell": {"a": 4.417, "c": 9.904}, "sites": [["La", "2g", 0, 0.5, 0.2462], ["Co", "1a", 0, 0, 0], ["Pt", "1b", 0.5, 0.5, 0], ["Pt", "2g", 0, 0.5, 0.6193], ["As", "1c", 0.5, 0.5, 0.5], ["As", "1d", 0, 0, 0.5], ["As", "2g", 0, 0.5, 0.8721]], "relaxed_in": "r²SCAN", "starting_structure": "a calculated one from the Alexandria database"}, "values": {"mean_charges_e": {"La": 1.64, "Co": 0.15, "Pt": -0.84, "As": -0.23}, "charges_of_unlike_sites_e": {"As1": -0.02, "As2": -0.02, "As3": -0.43}, "mean_basin_volumes_Å3": {"La": 21.1, "Co": 14.3, "Pt": 21.5, "As": 18.0}}, "ground_state": {"method": "r²SCAN", "program": "our DFT code", "energy_above_hull_meV_per_atom": 95, "magnetic_order": "ferromagnetic", "kind_of_order_is_decided_in_this_method": false}, "notes_on_the_results": {"notes": ["The remaining notes are on the crystal's structure and ground state.", "The magnetic order is undecided, since the lowest states are too close to rank with confidence."]}, "run_times": {"this_property": ["Our DFT code, r²SCAN single point with Bader charges (10 atoms, 512 k-points, spin-polarised): 57 s on 16 vCPUs (Intel Xeon)."]}}